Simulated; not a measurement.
{"formula": "Fe3Ni", "space_group": "Immm", "property": "Bader charges", "method": {"name": "r²SCAN, with Bader's analysis of the density", "program": "our DFT code", "known_error": "In our tests on over 100 crystals, our DFT code's and VASP's mean charges of an element differed by 0.01 e in the median, and by about 0.3 e at most, in perchlorates, where our DFT code's match a calculation with all the electrons."}, "notes": ["Sites are numbered by element in the order of the structure's list, and are given only where an element's atoms differ by 0.05 e or more.", "A Bader charge is not an oxidation state: in a salt it's usually smaller, and in an alloy it also counts how the atoms share the space.", "Our own script averages the atoms' charges, and gives any maximum of the density on a bond between two like atoms of a non-metal or metalloid to those atoms.", "Electrons between the atoms, as in an electride, count as an atom's unless the density has a maximum there.", "The remaining notes are on the crystal's structure and ground state.", "r²SCAN puts the magnetic metals Cr, Fe and Co too low in energy beside many of their compounds, so one that has been made can seem unstable, most of all where that element is among its competing phases.", "r²SCAN can give a metal moments that are too large, or that the real one lacks, and can choose the wrong order."], "structure": {"cell": {"a": 2.894, "b": 3.997, "c": 8.012}, "sites": [["Fe", "2a", 0, 0, 0], ["Fe", "4j", 0.5, 0, 0.2491], ["Ni", "2c", 0.5, 0.5, 0]], "relaxed_in": "r²SCAN", "starting_structure": "a calculated one from the Alexandria database"}, "values": {"mean_charges_e": {"Fe": 0.14, "Ni": -0.41}, "charges_of_unlike_sites_e": {"Fe1": 0.19, "Fe2": 0.11}, "mean_basin_volumes_Å3": {"Fe": 11.3, "Ni": 12.3}}, "ground_state": {"method": "r²SCAN", "program": "our DFT code", "energy_above_hull_meV_per_atom": 30, "magnetic_order": "ferromagnetic"}, "run_times": {"this_property": ["Our DFT code, r²SCAN single point with Bader charges (4 atoms, 5,184 k-points, spin-polarised): 28 s on 16 vCPUs (AMD EPYC)."]}}